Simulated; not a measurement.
{"formula": "ScGaAl2", "space_group": "P4/mmm", "property": "plasma frequency and Fermi velocity", "method": {"name": "r²SCAN", "program": "The DFT code and BoltzTraP2 26.3.1", "known_error": "In our tests on 28 metals, its plasma frequencies missed the measured ones by 13% in the median and were mostly too high, most of all in the magnets Fe and FeSn, at 1.7 and 2.6 times the measured."}, "notes": ["BoltzTraP2 interpolated the bands from 270 irreducible k-points. The sums over the Fermi surface are at 300 K, without spin–orbit coupling. The plasma frequency is Drude's, unscreened. All electrons are taken to have one mean free path λ, which isn't calculated. Correlations that make electrons heavier are left out."], "structure": {"cell": {"a": 4.065, "c": 4.072}, "sites": [["Sc", "1a", 0, 0, 0], ["Ga", "1c", 0.5, 0.5, 0], ["Al", "2e", 0, 0.5, 0.5]], "relaxed_in": "r²SCAN", "starting_structure": "a calculated one from the Alexandria database"}, "values": {"plasma_frequency_eV": 6.01, "rms_fermi_velocity_1e5_m_per_s": 8.81, "resistivity_times_mean_free_path_1e-16_ohm_m2": 13.1, "lowest_plasma_frequency_eV": 5.92, "highest_plasma_frequency_eV": 6.19, "resistivity_times_mean_free_path_along_best_axis_1e-16_ohm_m2": 12.0, "resistivity_times_mean_free_path_along_worst_axis_1e-16_ohm_m2": 13.7}, "ground_state": {"method": "r²SCAN", "program": "dft", "energy_above_hull_meV_per_atom": 0, "magnetic_order": "none"}, "notes_on_the_results": {"notes": ["The plasma frequency is 5.92 eV in the ab plane and 6.19 along c, with a root mean square of 6.01. On their own k-mesh, these sums have 0.30 states per eV and atom at the Fermi level.", "The resistivity times λ is 13.7 × 10⁻¹⁶ Ω m² in the ab plane and 12.0 along c, with a harmonic mean of 13.1."]}, "run_times": {"this_property": ["r²SCAN single point with band energies, 3 runs (4 atoms, 640 k-points): from 7 s (bands at 115 k-points) to 10 s (bands at 320 k-points) on 4 vCPUs (AMD EPYC), summing to 24 s.", "BoltzTraP2, band interpolation and Boltzmann transport, 2 runs (4 atoms, 3 bands): 10 s (115 irreducible k-points) and 11 s (270 irreducible k-points) on 4 vCPUs (AMD EPYC).", "Together these used 3.0 vCPU-minutes."]}}